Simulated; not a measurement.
{"material": "amorphous SiO₂/largely crystalline HfO₂ with an oxide layer of 75% Mg and 25% Y", "family": "dipole layers between amorphous silica and largely crystalline hafnia", "design": {"dopant": "Mg", "codopant": "Y", "share": 25}, "added_cations_1e14_per_cm2": {"Mg": 5.44, "Y": 1.81}, "method": "Learned potentials made this structure. NEP89 quenched the two films, and PET-MAD relaxed them, and then, with every mass set to 25 u, melted the middle of the stack at 5000 K, held it at 3200 K for 4.5 ps, cooled it to 1400 K in 9 ps and then to 100 K, and relaxed it. r²SCAN at 500 eV (PAW, Γ point, dipole correction) then relaxed it for up to 12 steps, towards 0.12 eV/Å. Atoms tagged 0 stayed where the potentials put them, and those tagged 2 moved as one body. The undoped stacks' and crystalline oxides' values were calculated beforehand in the DFT code, with the same PAW files. A threshold shift is the vacuum step of a blank, which is the same stack with a layer of HfO₂, less this stack's.", "check_against_measurements": "This method missed its check: for six elements, differences between mean shifts were 0.32 V off, where 0.25 was allowed and predicting no change gives 0.44. That supports a large change's direction, and not its size. The other quantities are unchecked. Measured with Y alone, in other stacks: −0.14 V for 0.1 nm of its oxide, and −0.22 V for 0.7 nm (Zheng et al., IEEE Transactions on Electron Devices, 2022).", "limits": "There is no silicon channel, gate metal or fixed charge, and the layer was put at the interface by hand. The potentials have no explicit long-range electrostatics. PET-MAD's energies favour large dipoles more than r²SCAN's do, so it probably exaggerates differences between layers. The slab's free faces can set its gap. The melt's height is fixed by an assumed volume for each oxide, which the added thickness mostly repeats.", "note": "This is one small glass. Its step scatters from glass to glass by 0.6 to 1.2 V, depending on the layer, so only the mean of many is a prediction. A state's shares are as the DFT code divides it among the atoms, and another division would give other shares.", "zero_of_the_shifts": "The blank only adds HfO₂ to HfO₂, which should shift nothing, yet its vacuum step lies 0.26 ± 0.05 V from that of the stack with no layer, for an unknown cause. So the zero of these shifts is unsure by about that much, and those from the blank were mostly more negative than the measured ones.", "threshold_shift_of_all_cells_V": {"mean": -0.3, "standard_error": 0.068, "cells": 128, "mean_from_the_stack_with_no_layer": -0.035}, "r2SCAN": {"vacuum_step_hafnia_less_silica_eV": -1.962, "slab_gap_eV": 3.11, "highest_filled_state_shares": {"O": 0.95, "Si": 0.04, "Hf": 0.0, "Y": 0.0, "Mg": 0.02}, "lowest_empty_state_shares": {"O": 0.46, "Si": 0.01, "Hf": 0.5, "Y": 0.03, "Mg": 0.01}, "threshold_shift_V": 0.593, "largest_force_left_eV_per_angstrom": 0.033, "dopants": {"Mg": {"effective_coordination_number": 4.16, "oxygen_bond_angstrom": 1.987, "share_of_its_oxygens_on_Si": 0.65, "share_of_its_oxygens_on_Hf": 0.65}, "Y": {"effective_coordination_number": 5.2, "oxygen_bond_angstrom": 2.226, "share_of_its_oxygens_on_Si": 0.36, "share_of_its_oxygens_on_Hf": 0.64}}, "Si_O_Si_bridges": 37, "oxygens_on_one_Si": 23, "O_O_bonds": 0}, "structure_from_the_learned_potentials": {"cell_angstrom": [10.5, 10.5, 28.0], "elements": "O O Si O O O O Si Si O O Si O O O Si O O Si Si Si O O Si O O O Si O O Si Si O O O O O Si Si O O O Si Si O O Si O O Si O O O O O O O O O Si O Si Si O O O O Si Si O O Si Hf O O O Hf Hf O O O Hf O Hf O Hf Hf O O Hf Hf O O O O Hf O O O O Hf Hf O Hf Hf O O O O O O O O O Hf Hf Hf Hf O O O O O Hf O O Hf O O O O Hf O O O Hf Hf O O O Hf O O O O Y O O O Mg Y O Mg O Mg Mg O Mg O Mg O", "tags": "10001011101011000110110111110011001110110101000100010101111001010000100011221212111121222222212221121212211211221112122212211111111212221122122111111111111111111", "positions_angstrom": [[1.847, 10.096, 13.236], [0.514, 7.755, 7.927], [7.578, 5.099, 5.965], [5.448, 2.96, 7.319], [0.747, 7.143, 11.908], [6.96, 9.418, 5.748], [1.982, 7.297, 14.948], [3.413, 7.672, 15.7], [3.184, 0.201, 9.467], [1.35, 4.02, 5.381], [8.164, 9.804, 16.839], [0.034, 3.964, 6.365], [2.14, 0.563, 10.658], [4.557, 5.805, 11.255], [3.249, 5.728, 5.611], [6.077, 6.374, 8.219], [7.47, 6.648, 5.391], [9.905, 6.149, 9.765], [1.532, 0.769, 12.139], [3.808, 7.034, 6.375], [10.167, 4.322, 13.583], [9.112, 3.16, 13.955], [5.039, 7.69, 5.546], [4.63, 9.19, 11.613], [7.088, 2.079, 16.493], [0.012, 1.163, 12.063], [7.693, 1.154, 10.542], [5.578, 1.603, 16.639], [6.71, 7.757, 7.652], [0.316, 5.029, 7.557], [7.933, 0.332, 9.198], [8.302, 9.597, 15.209], [4.504, 6.445, 7.749], [2.979, 3.756, 7.452], [3.451, 8.121, 11.911], [4.427, 9.903, 10.165], [1.132, 3.686, 13.338], [4.164, 3.02, 8.276], [2.778, 3.478, 12.783], [3.689, 9.193, 15.248], [4.05, 3.232, 5.128], [1.996, 6.163, 9.229], [5.555, 2.891, 5.713], [9.874, 6.48, 11.35], [9.461, 0.794, 8.559], [3.743, 1.508, 8.685], [9.966, 0.881, 7.029], [7.972, 9.215, 9.632], [0.534, 10.145, 6.717], [2.902, 4.169, 5.861], [2.411, 9.718, 8.456], [6.627, 6.64, 9.771], [6.595, 4.036, 5.201], [4.72, 10.28, 12.812], [0.008, 2.388, 6.753], [6.114, 8.392, 11.503], [2.513, 0.042, 17.276], [3.286, 4.279, 14.125], [2.54, 4.29, 11.336], [0.559, 6.25, 8.568], [9.084, 4.483, 5.799], [7.351, 7.988, 10.435], [1.488, 8.949, 7.371], [4.658, 3.844, 9.558], [8.576, 0.774, 6.219], [6.12, 1.372, 5.538], [6.996, 5.216, 7.5], [7.029, 0.372, 6.474], [4.2, 4.276, 11.022], [2.605, 8.134, 6.485], [6.599, 0.377, 8.098], [6.583, 7.89, 6.028], [3.567, 0.39, 14.278], [1.377, 3.689, 17.707], [6.363, 5.462, 22.864], [1.444, 0.214, 21.058], [6.764, 6.695, 15.512], [2.555, 8.961, 21.34], [7.086, 8.579, 14.856], [9.221, 3.713, 20.859], [2.601, 1.82, 12.884], [10.425, 7.235, 15.573], [3.221, 7.397, 17.34], [1.878, 4.045, 15.591], [3.921, 1.964, 22.828], [6.98, 3.81, 17.913], [10.469, 0.211, 22.445], [3.974, 0.215, 20.864], [9.17, 1.964, 22.819], [2.558, 1.964, 21.349], [7.805, 5.462, 21.336], [9.168, 5.467, 22.815], [6.365, 8.957, 22.864], [4.713, 1.703, 15.284], [1.112, 1.962, 22.872], [5.22, 0.209, 22.449], [3.972, 3.711, 20.864], [2.398, 8.948, 19.321], [0.031, 1.852, 19.126], [6.691, 3.71, 21.057], [3.615, 3.834, 18.539], [5.218, 7.209, 22.442], [2.887, 1.911, 19.127], [5.219, 3.71, 22.45], [7.807, 1.961, 21.342], [3.544, 4.456, 16.623], [8.685, 6.626, 16.26], [1.442, 3.712, 21.058], [8.044, 5.146, 19.173], [8.09, 9.15, 19.22], [9.219, 7.211, 20.853], [6.691, 0.211, 21.054], [5.335, 4.998, 18.832], [6.42, 7.277, 17.616], [8.983, 0.514, 18.599], [10.466, 3.712, 22.447], [1.58, 7.223, 18.7], [2.555, 5.464, 21.342], [1.111, 5.465, 22.866], [9.223, 0.216, 20.857], [0.122, 5.842, 18.905], [3.969, 7.21, 20.858], [6.364, 1.958, 22.868], [3.801, 10.435, 18.736], [0.123, 5.209, 14.94], [9.001, 3.624, 17.264], [1.307, 1.557, 17.479], [1.82, 2.123, 15.579], [6.462, 4.775, 16.316], [9.692, 8.806, 14.728], [6.488, 5.676, 13.852], [10.466, 7.212, 22.439], [10.013, 0.966, 16.857], [1.438, 7.212, 21.047], [3.921, 8.96, 22.814], [7.805, 8.961, 21.334], [10.037, 3.894, 18.878], [0.272, 7.942, 17.384], [6.689, 7.211, 21.047], [1.113, 8.959, 22.864], [4.764, 6.942, 18.782], [9.17, 8.963, 22.81], [3.92, 5.465, 22.82], [2.844, 5.679, 19.22], [7.776, 1.953, 19.164], [8.528, 1.502, 12.49], [5.143, 2.642, 17.853], [4.494, 3.262, 12.232], [8.433, 7.334, 11.487], [2.646, 6.523, 10.925], [8.705, 7.113, 18.443], [4.646, 6.738, 15.314], [6.08, 6.419, 12.191], [5.071, 8.891, 19.114], [8.839, 2.144, 15.696], [1.878, 8.197, 13.084], [8.284, 0.51, 14.406], [6.567, 9.24, 17.856], [9.592, 5.184, 12.335], [4.944, 4.674, 15.027], [5.352, 0.174, 17.358]]}, "structure_after_r2SCAN": {"cell_angstrom": [10.5, 10.5, 28.0], "elements": "O O Si O O O O Si Si O O Si O O O Si O O Si Si Si O O Si O O O Si O O Si Si O O O O O Si Si O O O Si Si O O Si O O Si O O O O O O O O O Si O Si Si O O O O Si Si O O Si Hf O O O Hf Hf O O O Hf O Hf O Hf Hf O O Hf Hf O O O O Hf O O O O Hf Hf O Hf Hf O O O O O O O O O Hf Hf Hf Hf O O O O O Hf O O Hf O O O O Hf O O O Hf Hf O O O Hf O O O O Y O O O Mg Y O Mg O Mg Mg O Mg O Mg O", "tags": "10001011101011000110110111110011001110110101000100010101111001010000100011221212111121222222212221121212211211221112122212211111111212221122122111111111111111111", "positions_angstrom": [[1.657, 10.148, 13.139], [0.514, 7.755, 7.927], [7.578, 5.099, 5.965], [5.448, 2.96, 7.319], [0.674, 7.177, 11.861], [6.96, 9.418, 5.748], [1.712, 7.36, 14.897], [3.145, 7.729, 15.633], [3.131, 0.234, 9.464], [1.35, 4.02, 5.381], [7.847, 9.9, 16.749], [0.034, 3.964, 6.365], [2.026, 0.618, 10.591], [4.383, 5.834, 11.185], [3.249, 5.728, 5.611], [6.077, 6.374, 8.219], [7.47, 6.648, 5.391], [9.871, 6.172, 9.725], [1.356, 0.826, 12.044], [3.808, 7.034, 6.375], [9.961, 4.394, 13.509], [8.895, 3.246, 13.881], [5.039, 7.69, 5.546], [4.549, 9.252, 11.642], [6.809, 2.146, 16.422], [-0.16, 1.225, 11.962], [7.61, 1.224, 10.475], [5.3, 1.671, 16.561], [6.71, 7.757, 7.652], [0.316, 5.029, 7.557], [7.92, 0.362, 9.178], [7.994, 9.695, 15.117], [4.504, 6.445, 7.749], [2.979, 3.756, 7.452], [3.387, 8.166, 11.946], [4.355, 9.954, 10.198], [0.914, 3.734, 13.274], [4.164, 3.02, 8.276], [2.574, 3.533, 12.72], [3.423, 9.248, 15.179], [4.05, 3.232, 5.128], [1.996, 6.173, 9.213], [5.555, 2.891, 5.713], [9.795, 6.539, 11.294], [9.461, 0.794, 8.559], [3.743, 1.508, 8.685], [9.966, 0.881, 7.029], [7.933, 9.259, 9.632], [0.534, 10.145, 6.717], [2.902, 4.169, 5.861], [2.411, 9.718, 8.456], [6.565, 6.678, 9.793], [6.595, 4.036, 5.201], [4.59, 10.356, 12.827], [0.008, 2.388, 6.753], [6.038, 8.458, 11.499], [2.185, 0.06, 17.18], [3.032, 4.383, 14.048], [2.364, 4.296, 11.252], [0.559, 6.25, 8.568], [9.084, 4.483, 5.799], [7.285, 8.055, 10.438], [1.488, 8.949, 7.371], [4.617, 3.84, 9.571], [8.576, 0.774, 6.219], [6.12, 1.372, 5.538], [6.996, 5.216, 7.5], [7.029, 0.372, 6.474], [4.028, 4.301, 10.98], [2.605, 8.134, 6.485], [6.599, 0.377, 8.098], [6.583, 7.89, 6.028], [3.338, 0.454, 14.216], [1.077, 3.744, 17.597], [6.04, 5.498, 22.76], [1.12, 0.25, 20.954], [6.494, 6.782, 15.419], [2.232, 8.997, 21.236], [6.785, 8.673, 14.759], [8.897, 3.749, 20.756], [2.4, 1.879, 12.817], [10.136, 7.337, 15.468], [2.949, 7.445, 17.264], [1.624, 4.106, 15.502], [3.597, 2.0, 22.725], [6.677, 3.882, 17.825], [10.145, 0.247, 22.342], [3.65, 0.251, 20.76], [8.846, 2.0, 22.716], [2.234, 2.0, 21.245], [7.481, 5.498, 21.232], [8.844, 5.503, 22.712], [6.041, 8.993, 22.761], [4.45, 1.802, 15.204], [0.788, 1.998, 22.768], [4.896, 0.244, 22.345], [3.648, 3.747, 20.761], [2.08, 8.989, 19.225], [-0.27, 1.895, 19.019], [6.367, 3.746, 20.954], [3.314, 3.88, 18.438], [4.895, 7.245, 22.339], [2.578, 1.946, 19.01], [4.895, 3.746, 22.346], [7.483, 1.997, 21.238], [3.273, 4.526, 16.539], [8.412, 6.704, 16.16], [1.118, 3.748, 20.955], [7.744, 5.199, 19.083], [7.79, 9.191, 19.122], [8.895, 7.247, 20.749], [6.368, 0.246, 20.951], [5.036, 5.046, 18.759], [6.135, 7.334, 17.534], [8.677, 0.572, 18.486], [10.143, 3.748, 22.344], [1.285, 7.262, 18.601], [2.231, 5.5, 21.239], [0.787, 5.5, 22.762], [8.899, 0.252, 20.754], [-0.172, 5.885, 18.831], [3.646, 7.245, 20.755], [6.04, 1.994, 22.765], [3.483, 10.477, 18.63], [-0.117, 5.296, 14.854], [8.71, 3.696, 17.174], [1.007, 1.601, 17.351], [1.608, 2.179, 15.491], [6.18, 4.852, 16.238], [9.394, 8.91, 14.658], [6.27, 5.749, 13.77], [10.142, 7.247, 22.336], [9.719, 1.034, 16.738], [1.114, 7.248, 20.944], [3.598, 8.996, 22.711], [7.481, 8.997, 21.231], [9.744, 3.94, 18.784], [-0.022, 7.985, 17.295], [6.365, 7.247, 20.943], [0.789, 8.995, 22.761], [4.484, 6.987, 18.704], [8.847, 8.998, 22.706], [3.596, 5.5, 22.716], [2.539, 5.717, 19.119], [7.467, 1.994, 19.066], [8.36, 1.584, 12.424], [4.854, 2.706, 17.769], [4.306, 3.33, 12.23], [8.406, 7.438, 11.455], [2.557, 6.61, 10.915], [8.418, 7.161, 18.342], [4.378, 6.802, 15.231], [5.893, 6.47, 12.093], [4.762, 8.943, 19.02], [8.548, 2.238, 15.609], [1.756, 8.254, 13.049], [7.995, 0.611, 14.325], [6.261, 9.301, 17.768], [9.435, 5.25, 12.249], [4.704, 4.739, 14.924], [5.043, 0.243, 17.27]]}, "run_times": ["melt and quench of 2 cells with the learned potential PET-MAD, 64 runs (161 atoms): 2,203 to 5,291 s each on 4 vCPUs (AMD EPYC, Intel Xeon).", "r²SCAN relaxation, 128 runs (161 atoms): 107 to 1,640 s each on 16 vCPUs (AMD EPYC, Intel Xeon).", "HSE06 single point, 4 runs (161 atoms): 355 to 599 s each on 16 vCPUs (AMD EPYC)."]}